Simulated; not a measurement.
{"fragment": "Ni(tmeda)Cl2", "formula": "NiC6H16N2Cl2", "abbreviations": {"tmeda": "tetramethylethylenediamine, C6H16N2"}, "face": "NiSi(111)", "about": "Part of a network of reactions for the thermal atomic layer deposition of NiSi on itself. The slab was cut from the crystal at rev-vdW-DF2's lattice (a = 5.156, b = 3.364, c = 5.600 Å), and is 8.2 Å thick, with its lowest 57% of atoms held and Ni and Si outermost. In rev-vdW-DF2 it had the lowest surface energy, by only 1 to 3%, of 39 endings of 9 low-index faces that aren't polar, each in its smallest cell, at chemical potentials midway between those of the film's equilibria with its two neighbouring solids. In rev-vdW-DF2's tests of this slab with Cl, CO and an adatom, a finer k-mesh than the energies' moved an energy of adsorption by up to 0.01 eV (0.8%), a wider cell (where the site was the same) by 0.009 eV (0.7%), and more held layers by 0.03 eV (2.3%), where the percentages are of those energies' mean size.", "method": "Plane-wave PAW DFT. rev-vdW-DF2 made the structures and vibrations, from starts that learned potentials proposed, and r²SCAN+rVV10, optB88-vdW and RPBE are single points on those structures. optB88-vdW is close kin to rev-vdW-DF2, so their agreement shows little, and RPBE has no dispersion, so it binds large fragments too weakly. A star marks what is adsorbed. Each fragment is alone in its cell on a clean face, where a film that grows is crowded and rough. Energies are electronic, with no zero-point energy unless they say so. The slab is Ni56Si64, with its lowest 68 atoms held, in a cell of 1.54 nm² by 27.5 Å, with a dipole correction. Its k-mesh is 2×2 shifted for structures and 3×3 shifted for energies, which are extrapolated from a Gaussian smearing of 0.2 eV. Each energy had a search for lower electronic states. rev-vdW-DF2's also tested for a magnet, and the other methods have spin only where it found one. Free molecules and solids were relaxed in rev-vdW-DF2 too, in cells and meshes of their own, and each method has one cutoff for them and the slab. Atoms count as bonded within 1.22 times the sum of their covalent radii plus 0.1 Å, and hollows of different stacking aren't told apart. Wavenumbers are with the slab held still, so by the reduced mass the stretch of a bond to one of its atoms is too low, by up to about half where that atom is much the lighter.", "search": "The learned potential PET-MAD relaxed 112 starts, which were made by bringing the free molecule down onto the face, so a form that lies behind a barrier isn't among them. It then tried 96 changes to the lowest. Another learned potential relaxed 144 more starts. DFT relaxed 4 of the proposed structures.", "known_errors": ["Against 9 binding energies of H, O and small molecules on Ru, Rh and Ir, derived from measurements, the mean absolute error was 0.33 eV (29% of the mean size) in rev-vdW-DF2, 0.49 (43%) in r²SCAN+rVV10, 0.33 (29%) in optB88-vdW and 0.29 (25%) in RPBE. In rev-vdW-DF2, all of them were too strong. RPBE's error is mostly that of NH₃ and two alkanes, which it binds too weakly or not at all. In rev-vdW-DF2, 7 differences between them of over 0.2 eV (0.61 on average) were 25% off, and 100% had the right sign. So rev-vdW-DF2 missed our pass mark (0.2 eV and 25%, with differences under 50% off and 85% right in sign). Trends between faces are barely tested. No measured case had a halogen, a precursor or a large ligand, or was on Mo or a compound.", "In all 26 whole reactions that were checked against tabulated enthalpies (of metal halides, carbonyls and RuO₄), all four methods put the way from the gaseous precursor to the film too far uphill, by a mean 1.6 to 1.9 eV a molecule (47% to 57% of the mean size). Their spread doesn't show this error, and how it's shared among the steps is unknown.", "A random 75 early fragments were searched again, about three times as hard and from another seed. In rev-vdW-DF2 that found a state over 0.1 eV lower (3% of a mean formation energy) in 6 of them, by at most 0.8 eV. The larger ones among them had had about 50 to 65 starts on PET-MAD, where later ones have 112."], "first_starts_that_became_something_else_on_PET-MAD": {"Ni(tmeda)* + 2 Cl*": 13, "Ni(tmeda)Cl* + Cl*": 4}, "adsorption_energy_eV": {"reaction": "Ni(tmeda)Cl2(g) → Ni(tmeda)Cl2*", "rev-vdW-DF2": -2.21, "r²SCAN+rVV10": -2.18, "optB88-vdW": -2.35, "RPBE": -0.49, "range": "1.86 eV, 103% of their mean size (0.17 eV without RPBE)", "signs": "agree"}, "formation_energy_eV": {"reaction": "Ni(solid) + 6 CH4(g) + 2 NH3(g) + 2 HCl(g) → Ni(tmeda)Cl2* + 8 H2(g)", "rev-vdW-DF2": 2.89, "r²SCAN+rVV10": 2.89, "optB88-vdW": 2.52, "RPBE": 6.34, "range": "3.82 eV, 104% of their mean size (0.37 eV without RPBE)", "signs": "agree"}, "desorption": {"about": "Whole, by detailed balance with an ideal gas, assuming that every collision sticks with no barrier, on 15 sites a nm². It may react sooner. The adsorbate's atoms vibrate harmonically on a rigid slab, with imaginary modes and those under 50 cm⁻¹ raised to that, which understates the entropy of what is loosely bound.", "°C": [200, 300, 400], "rev-vdW-DF2_zero_point_change_on_adsorbing_eV": -0.02, "free_energy_of_adsorption_at_10_Pa_eV": {"rev-vdW-DF2": [-0.9, -0.64, -0.38], "r²SCAN+rVV10": [-0.87, -0.61, -0.35], "optB88-vdW": [-1.04, -0.78, -0.52], "RPBE": [0.82, 1.08, 1.34]}, "log10_rate_constant_per_s": {"rev-vdW-DF2": [-5.9, -1.9, 0.8], "r²SCAN+rVV10": [-5.5, -1.7, 1.0], "optB88-vdW": [-7.4, -3.2, -0.3], "RPBE": [12.4, 13.2, 13.7], "range": [19.8, 16.4, 14.0], "range_without_RPBE": [1.9, 1.5, 1.3]}}, "in_rev-vdW-DF2": {"bonded": "Ni to 1 Si; Cl to 1 Si (×2)", "bonds_to_the_slab_Å": {"Ni1–Si(s)": [2.51], "Cl26–Si(s)": [2.27], "Cl27–Si(s)": [2.19]}, "own_bonds_Å": {"Ni1–N6": 2.21, "C2–N6": 1.48, "N6–C7": 1.48, "N6–C11": 1.49, "C11–C14": 1.51, "Ni1–N17": 2.11, "C14–N17": 1.48, "N17–C18": 1.48, "N17–C22": 1.48, "Ni1–Cl26": 2.33, "Ni1–Cl27": 2.45}, "bader_charge_e": -0.63, "bader_charges_e": {"Ni1": 0.58, "C2": 0.29, "N6": -0.94, "C7": 0.31, "C11": 0.31, "C14": 0.3, "N17": -0.94, "C18": 0.29, "C22": 0.29, "Cl26": -0.67, "Cl27": -0.71}, "work_function_eV": {"clean": 4.92, "with_it": 3.39}, "moment_of_the_cell_μB": 1.13, "largest_move_of_a_slab_atom_Å": 0.35, "wavenumbers_cm-1": "50 52 58 70 82 85 110 111 122 137 156 173 179 199 220 224 235 241 263 275 286 302 304 352 402 427 442 460 475 584 763 786 917 941 984 998 1005 1033 1050 1076 1080 1109 1142 1164 1192 1225 1227 1261 1275 1338 1366 1383 1387 1409 1414 1423 1425 1429 1433 1438 1445 1446 1449 1454 1469 2878 2880 2893 2895 2897 2926 2952 2995 2996 2998 3000 3017 3044 3046 3050 3056", "poses_and_their_eV_above_it_on_the_structures_mesh": [["Ni to 1 Si; Cl to 1 Si (×2)", 0.0], ["Cl to 1 Si (×2)", 0.01], ["Cl to 1 Si (×2)", 0.02], ["Cl to 1 Ni; Cl to 1 Si", 0.35]], "structure_Å": "Ni1 0.00 0.00 2.37; C2 -2.74 1.17 2.94; H3 -2.42 1.98 2.27; H4 -3.56 1.52 3.59; H5 -3.11 0.34 2.31; N6 -1.59 0.70 3.74; C7 -2.07 -0.36 4.65; H8 -2.55 -1.16 4.07; H9 -1.23 -0.79 5.21; H10 -2.81 0.05 5.37; C11 -1.03 1.83 4.53; H12 -1.81 2.58 4.72; H13 -0.71 1.44 5.50; C14 0.13 2.46 3.80; H15 0.60 3.24 4.44; H16 -0.19 2.94 2.86; N17 1.13 1.43 3.44; C18 1.66 0.74 4.64; H19 2.51 0.12 4.35; H20 2.00 1.48 5.39; H21 0.90 0.09 5.09; C22 2.27 2.08 2.77; H23 2.96 1.33 2.37; H24 2.81 2.74 3.48; H25 1.89 2.71 1.95; Cl26 -1.19 -1.96 1.98; Cl27 2.08 -1.27 2.09; Si(s) -0.32 0.48 -0.07; Si(s) -0.91 -2.41 -0.23; Si(s) 2.37 -1.53 -0.06"}, "doubts": ["Some of these results are doubtful; see the notes after them."], "notes_on_the_results": {"doubts": ["Each method takes the free molecule at its own lowest spin, with 0 unpaired electrons in rev-vdW-DF2, but 2 in r²SCAN+rVV10 and 2 in RPBE. On the surface they all began from rev-vdW-DF2's spin, so one that favours another may bind it too weakly, by up to several tenths of an eV."]}, "run_times": ["a search for a fragment's poses with the learned potential PET-MAD (147 atoms): 1,884 s on 16 vCPUs (AMD EPYC).", "relaxations with a learned potential, and not DFT (147 atoms): 51 s on one shared H100.", "rev-vdW-DF2 relaxation of a slab, 5 runs (120 to 147 atoms): 55 to 1,278 s each on 16 vCPUs (AMD EPYC).", "rev-vdW-DF2 single point on a slab, with a search for lower electronic states, 2 runs (120 atoms): 36 to 471 s each on 16 vCPUs (AMD EPYC).", "r²SCAN+rVV10 single point on a slab, with a search for lower electronic states (120 atoms): 214 s on 16 vCPUs (AMD EPYC).", "optB88-vdW single point on a slab, with a search for lower electronic states (120 atoms): 69 s on 16 vCPUs (AMD EPYC).", "RPBE single point on a slab, with a search for lower electronic states (120 atoms): 54 s on 16 vCPUs (AMD EPYC).", "rev-vdW-DF2 single point on a slab, with a search for lower electronic states, 2 runs (147 atoms): 252 to 354 s each on 32 vCPUs (AMD EPYC, Intel Xeon).", "rev-vdW-DF2 force constants of an adsorbate by finite differences in the DFT code, 5 runs (147 atoms): 1,671 to 3,233 s each on 16 vCPUs (AMD EPYC, Intel Xeon).", "r²SCAN+rVV10 single point on a slab, with a search for lower electronic states (147 atoms): 358 s on 32 vCPUs (AMD EPYC).", "optB88-vdW single point on a slab, with a search for lower electronic states (147 atoms): 198 s on 32 vCPUs (AMD EPYC).", "RPBE single point on a slab, with a search for lower electronic states (147 atoms): 180 s on 32 vCPUs (AMD EPYC)."]}